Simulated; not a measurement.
{"formula": "LuVO4", "space_group": "I4_1/amd", "property": "the electronic and static permittivities, Born charges and optical vibrations at Γ", "method": {"name": "the dielectric response, starting from the crystal as relaxed in HSE06+D3", "program": "our DFT code", "run_in": "HSE06+D3", "as_run": ["Our DFT code calculated the response to a field and the vibrations at Γ by perturbation theory in HSE06+D3, for the relaxed crystal. The force constants come from a coarser k-mesh than usual, and are corrected by the change that r²SCAN shows between the two."], "by_quantity": ["birefringence: HSE06+D3, of the electrons alone, at long wavelengths; in size", "refractive index: HSE06+D3, of the electrons alone, at long wavelengths"], "in_general": "Perturbation theory gives the electronic permittivity and, except in most magnets, the Born charges. Where it can't take the ground state's functional, another stands in. Harmonic vibrations give the ions' part. Against measurements, r²SCAN's electronic permittivity was typically 5% off (HSE06's 2%), at worst 31% high or 66% low, and the top frequency 3%. Across 120 crystals, r²SCAN's static permittivity was typically 4% off below 20, and 21% above. Our DFT code gives the electrons' response and force constants. A repeat uses VASP. Our own scripts take slopes where runs give only forces or Berry phases, impose symmetry and sum rules, find the modes, and apply Gonze and Lee's formulas."}, "notes": ["Our DFT code calculated the response to a field and the vibrations at Γ by perturbation theory in HSE06+D3, for the relaxed crystal. The force constants come from a coarser k-mesh than usual, and are corrected by the change that r²SCAN shows between the two."], "values": {"electronic_permittivity": 3.87, "static_permittivity": 11.2, "refractive_index": 1.967, "birefringence": 0.165, "lowest_optical_vibration_at_Γ_in_cm⁻¹": 92, "highest_vibration_at_Γ_without_the_longitudinal_shift_in_cm⁻¹": 963, "highest_vibration_at_Γ_with_the_longitudinal_shift_in_cm⁻¹": 1011}, "structure": {"origin_choice": 2, "cell": {"a": 6.98, "c": 6.179}, "sites": [["Lu", "4a", 0, 0.75, 0.125], ["V", "4b", 0, 0.25, 0.375], ["O", "16h", 0, 0.0638, 0.2005]], "relaxed_in": "HSE06+D3", "starting_structure": "a measured one from the Crystallography Open Database"}, "notes_on_the_results": {"notes": ["Electronic permittivity ε∞, with the ions held: 3.65 in the plane of a and b and 4.31 along c, with a mean of 3.87. Well below the gap and above the vibrations, the mean gives a refractive index of 1.967, and the birefringence is 0.165, with the higher index for a field along c.", "Born charges in e, as means over directions: Lu +4.30, V +4.05 (principal values +3.60, +3.60 and +4.95), O −2.09 (principal values −3.96, −1.48 and −0.83).", "Static permittivity, with the ions free and the cell held: 9.01 in the plane of a and b and 15.6 along c, with a mean of 11.2. Of the 7.33 that the ions add to the mean, 3.16 comes from the vibration at 195 cm⁻¹ (kinetic energy 50% O, 37% Lu and 12% V), 2.07 from that at 185 cm⁻¹ (37% O, 33% Lu and 31% V) and 0.99 from that at 821 cm⁻¹ (68% O and 32% V). The polar vibrations' mean frequency, weighted by what each adds and taken over inverse squares, is 218 cm⁻¹.", "Optical vibrations at Γ, without the longitudinal shift, run from 92 to 963 cm⁻¹, and number 33. The lowest one's kinetic energy is 100% O, and the highest one's 100% O. With the field that a long polar wave brings, the highest frequency in any direction is 1011 cm⁻¹, and that vibration's kinetic energy is 66% O and 34% V."]}, "run_times": {"this_calculation": ["Our DFT code, HSE06+D3 DFPT Γ-point phonons with their ground state (12 atoms, 32 k-points): 3.8 min on 16 vCPUs (Intel Xeon).", "Our DFT code, r²SCAN DFPT Γ-point phonons with their ground state (12 atoms, 32 k-points): 45 s on 4 vCPUs (AMD EPYC).", "Our DFT code, r²SCAN DFPT Γ-point phonons with their ground state (12 atoms, 4×4×4 k-mesh): 16 s on 16 vCPUs (AMD EPYC).", "Our DFT code, HSE06 single point (12 atoms, 3×3×3 k-mesh): 7 s on 16 vCPUs (AMD EPYC).", "Our DFT code, HSE06 DFPT permittivity and Born charges with their ground state (12 atoms, 3×3×3 k-mesh): 2.0 min on 16 vCPUs (Intel Xeon).", "Together these used 1.7 vCPU-hours."]}}